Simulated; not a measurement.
{"formula": "Rb3Mg2NpS6", "space_group": "C2/m", "property": "Mössbauer parameters", "of": {"nucleus": "237Np"}, "method": {"name": "r²SCAN+rVV10", "program": "dft", "known_error": "In our tests its isomer shifts missed 6 measured ones by 6 mm/s on average, of a range of 92."}, "notes": ["The parameters are for atoms at rest. They are calculated with harder PAW data than usual. Velocities are for the γ ray of 59.54 keV. The coupling is eQVzz, for the ground level's tabulated quadrupole moment Q of +3886 mb (Stone, IAEA, INDC(NDS)-0833, 2021).", "The isomer shift is against NpAl₂, from the density at the nucleus by a straight line that is fitted to the measured shifts of 6 sites. So few sites, of which only one is in a metal, make the known error itself unsure. The one of Np(VI) was missed by 16 mm/s when it was left out of the fit. We haven't compared this nucleus's calculated couplings with measured ones.", "Spin–orbit coupling is left out, which can move the gradients at and beside Np. In our tests it moved some heavy elements' by next to nothing, and Bi's in Bi₂Se₃ by over half.", "The gradients are those of the magnetic state, whose order, uneven filling of the orbitals or slight distortion can give a site a gradient or an asymmetry that the structure's symmetry forbids.", "The remaining notes are on the crystal's structure and ground state.", "A partly filled 5f shell has several states in r²SCAN, and a calculation can end in one that is up to 0.1 eV per atom above the lowest, with another gap and another ranking of the magnetic orders.", "The ground state's moments on neptunium are the spins alone, without the orbital moments that spin–orbit coupling brings. The real moments on neptunium, and their order, may be quite different, or they may vanish.", "r²SCAN puts the filled 5f levels of neptunium too high and the empty ones too low, so the real gap may be much wider than r²SCAN's.", "r²SCAN+rVV10 can choose the wrong magnetic order, or give one to a crystal that really has none."], "caution": "The crystal's structure or ground state is in some doubt; see the notes after the results.", "structure": {"cell": {"a": 6.718, "b": 11.708, "c": 7.899, "beta": 106.5}, "sites": [["Rb", "2a", 0, 0, 0], ["Rb", "4g", 0, 0.3293, 0], ["Mg", "4h", 0, 0.1665, 0.5], ["Np", "2d", 0, 0.5, 0.5], ["S", "4i", 0.2334, 0, 0.6881], ["S", "8j", 0.2271, 0.3346, 0.6856]], "relaxed_in": "r²SCAN+rVV10", "starting_structure": "a calculated one from the Alexandria database"}, "values": {"sites": {"Np": {"isomer_shift_mm_per_s": -21, "quadrupole_coupling_mm_per_s": null}}}, "ground_state": {"method": "r²SCAN+rVV10", "program": "dft", "energy_above_hull_meV_per_atom": 53, "magnetic_order": "antiferromagnetic", "kind_of_order_is_decided_in_this_method": false}, "notes_on_the_results": {"notes": ["At Np the calculation gives a quadrupole coupling eQVzz of +19.75 mm/s, from Vzz = +10.1 at 55° to its shortest bond (to S) and η = 0.23, with Vzz in 10²¹ V/m².", "No quadrupole coupling is given as a value, since the f shell may be partly filled, and this calculation can't be relied on for which of its orbitals are filled.", "No hyperfine field is given, since at Np it usually comes mostly from the 5f electrons' orbital moment, which needs spin–orbit coupling.", "The remaining notes are on the crystal's structure and ground state.", "The magnetic order is undecided, since the lowest states are too close to rank with confidence.", "The gap depends on the order: in r²SCAN+rVV10 and on the same k-points, another state, with a net moment of 2.0 μB per formula unit, has a gap that is 0.17 eV narrower.", "In its magnetic order, a distortion strains the crystal by up to 0.5%, which is averaged out in the structure that is given."]}, "run_times": {"this_property": ["r²SCAN+rVV10 single point with electric field gradients (24 atoms, 90 k-points, spin-polarised, 800 eV cutoff): 15 min on 16 vCPUs (Intel Xeon)."]}}